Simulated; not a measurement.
{"formula": "CaPd2Al3", "space_group": "P6/mmm", "property": "phonon-limited electrical resistivity", "method": {"name": "Harmonic phonons and their coupling to the electrons by linear response in r²SCAN, without spin–orbit coupling, and then the Boltzmann equation, whose result our own script scales to the converged plasma energy", "program": "dft", "known_error": "In our tests it gave 0.35 to 1.6 times the measured resistivities of 37 compounds, and typically 0.85 times."}, "notes": ["The mesh of phonons stands for a supercell 13 Å wide. The electrons' smearing of 0.4 eV, with which the phonons were calculated, can hide a weak charge-density wave. For the sums over the Fermi surface, the phonons and their coupling were interpolated onto a much denser mesh.", "The resistivity that is given without an axis is the inverse of the conductivity's mean over directions, the mean free path is a mean too, and the plasma energy a root mean square.", "In our tests on 20 superconductors, λ in r²SCAN was typically 1.5 times the value inferred from experiment."], "caution": "Some of these results are doubtful; see the notes after them.", "values": {"resistivity_300K_microohm_cm": 20, "resistivity_by_axis_300K_microohm_cm": {"a": 29, "c": 12}, "resistivity_rise_300K_percent_per_K": 0.38, "resistivity_77K_microohm_cm": 2.7, "resistivity_of_8nm_wire_along_best_of_three_axes_300K_microohm_cm": 20, "current_weighted_mean_free_path_300K_nm": 9.8, "drude_lifetime_300K_fs": 13, "electronic_thermal_conductivity_by_wiedemann_franz_300K_W_per_m_K": 37, "plasma_energy_eV": 4.3, "plasma_energy_by_axis_eV": {"a": 3.6, "c": 5.4}, "root_mean_square_fermi_speed_1e6_m_per_s": 0.57, "states_of_both_spins_at_fermi_level_per_eV_per_atom": 0.38, "electron_phonon_coupling_lambda": 0.35, "transport_electron_phonon_coupling": 0.35, "phonon_energy_below_which_half_of_the_transport_coupling_lies_meV": 18, "phonon_energy_below_which_half_of_the_resistivity_at_77K_lies_meV": 15}, "structure": {"cell": {"a": 9.363, "c": 4.236}, "sites": [["Ca", "1a", 0, 0, 0], ["Ca", "2d", "1/3", "2/3", 0.5], ["Pd", "6l", 0.1833, 0.3666, 0], ["Al", "3f", 0.5, 0, 0], ["Al", "6k", 0.3036, 0, 0.5]], "relaxed_in": "r²SCAN", "starting_structure": "a measured one from the Crystallography Open Database"}, "ground_state": {"method": "r²SCAN", "program": "dft", "energy_above_hull_meV_per_atom": 0, "magnetic_order": "none"}, "notes_on_the_results": {"notes": ["The density of states is averaged over much less than 0.1 eV, and a mean over that range differs from it.", "In μΩ cm, the resistivity is 1207 times the transport coupling, λ_tr, over the square of the plasma energy in eV, times 0.94 for how fully 300 K excites the phonons, and times 0.93 for the rest: the current favours the states that scatter least, and the bands change within kT of the Fermi level. The rise with temperature and the value at 77 K are by Ziman's formula, which at 77 K lay 10 to 80% above the full Boltzmann equation in our tests.", "The wire is a square one along c, the best of three directions at right angles, whose walls scatter every electron diffusely. Wires in other directions may differ: in our two tests on cubic metals, they gave up to 7% more in NiAl, and about twice as much in ReO₃.", "The mean free path isn't scaled to the converged plasma energy, and its convergence with the mesh for the Fermi surface wasn't checked. With an eighth of the points on the mesh for the Fermi surface, the resistivity comes out within 1%, and the wire's differs by under 1%. The full mesh's density of states is within 3% of the converged one. The phonons' own mesh wasn't refined. At q = (0, 0, 0.5) and q = (0.5, 0, 0.5) in the reciprocal axes of the cell that is given, where a distortion would double the primitive cell, the phonons are merely interpolated, so an instability there could be missed."]}, "run_times": {"this_property": ["r²SCAN single point, 2 runs (18 atoms): 14 s (54 k-points) and 46 s (324 k-points) on 4 vCPUs (Intel Xeon).", "r²SCAN relaxation (18 atoms, 144 k-points, 2 steps): 12 s on 16 vCPUs (Intel Xeon).", "r²SCAN DFPT electron–phonon coupling with its ground state, Boltzmann resistivity and Eliashberg equations (18 atoms, 324 k-points, 12-point q-mesh, 6,144-point fine k- and q-mesh): 21 min on 60 vCPUs (Intel Xeon).", "Together these used 21 vCPU-hours."]}}